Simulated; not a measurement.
{"formula": "Y6GeSi2Se3", "space_group": "C2/m", "property": "orbital make-up of the electronic states", "method": {"name": "r²SCAN, with Löwdin's projections of the states", "program": "our DFT code", "known_error": "In our tests on 61 crystals, our DFT code and VASP agreed within 0.05 eV on a centre and 1 point on a share nine times in ten, but another choice of orbitals often changes a share by 10 to 60% of itself, and typically moves a centre by 0.1 eV, or by 0.3 for an early metal's d and 0.7 for a metal's p."}, "notes": ["Our DFT code projects the states on free atoms' orbitals, made orthogonal by Löwdin's method, and our own script averages over energy, so counts and shares are approximate.", "A shell's centre is the mean energy of the middle 80% of its filled states, over all its element's atoms, and its marks are the means around their 10% and 90% points. Its count includes its share of the bonds, so a formally empty shell has one too.", "Energies are from the Fermi level, and states are counted down to −17 eV. A shell may have gaps between its marks, so its centre is a mean and needn't be a level. Weight in a distant band can pull a mark far out, and the centre too.", "Densities of states are of both spins, and are converged to about 5%, except beside narrow peaks and in dips. Those at the Fermi level are averaged over about 0.1 eV, so beside a steep edge they take in its tail.", "The rest of the states lies in shells that aren't named, such as most elements' outer s, or in no orbital, as between the atoms. Most metals' empty p shells aren't projected on, so their neighbours' counts and shares take in part of that weight.", "The d shell of Y is wide enough to take in part of the neighbours' states, so its weight in the filled states and at the Fermi level can be too high.", "These states are calculated without spin–orbit coupling, which would split Se 4p."], "structure": {"cell": {"a": 18.075, "b": 4.115, "c": 8.303, "beta": 103.94}, "sites": [["Y", "4i", 0.1637, 0, 0.0922], ["Y", "4i", 0.1702, 0, 0.5751], ["Y", "4i", 0.4964, 0, 0.7575], ["Ge", "2a", 0, 0, 0], ["Si", "4i", 0.3333, 0, 0.6665], ["Se", "2c", 0, 0, 0.5], ["Se", "4i", 0.3334, 0, 0.1666]], "relaxed_in": "r²SCAN", "starting_structure": "a calculated one from the Alexandria database"}, "values": {"filled_shells": {"Y 4d": {"electrons_per_atom": 2.0, "centre_eV": -2.54, "lower_mark_eV": null, "upper_mark_eV": -0.6}, "Ge 4s": {"electrons_per_atom": 1.4, "centre_eV": -7.84, "lower_mark_eV": -8.2, "upper_mark_eV": -6.6}, "Ge 4p": {"electrons_per_atom": 3.3, "centre_eV": -1.34, "lower_mark_eV": -2.7, "upper_mark_eV": -0.5}, "Si 3p": {"electrons_per_atom": 3.3, "centre_eV": -1.34, "lower_mark_eV": -2.6, "upper_mark_eV": -0.5}, "Se 4p": {"electrons_per_atom": 4.7, "centre_eV": -3.98, "lower_mark_eV": -4.8, "upper_mark_eV": -2.8}}, "states_at_the_fermi_level_per_eV_per_atom": 0.14, "mean_states_per_eV_per_atom_in_ranges_from_the_fermi_level": {"−1.5 to 0 eV": 0.68, "−0.3 to 0 eV": 0.18, "0 to 0.3 eV": 0.12, "0 to 1.5 eV": 0.25}, "shares_at_the_fermi_level_percent": {"Y 4d": 57, "Si 3p": 21, "Ge 4p": 12, "Se 4p": 7, "the rest": 2}, "states_at_the_fermi_level_per_eV_per_atom_of_its_element": {"Y 4d": 0.16, "Ge 4s": 0.0, "Ge 4p": 0.2, "Si 3p": 0.18, "Se 4p": 0.043}}, "ground_state": {"method": "r²SCAN", "program": "our DFT code", "energy_above_hull_meV_per_atom": 24, "magnetic_order": "none"}, "notes_on_the_results": {"notes": ["Part of Y 4d lies far down, among the s bands, which pull its lower mark down to −7.7 eV, so that isn't given as a value.", "Within 1.5 eV of the Fermi level the density of states, per eV and atom and averaged over about 0.1 eV, is highest (1.07) at −1.30 eV. It stays above half of that from −1.73 to −0.38 eV, which reaches beyond those 1.5 eV. Within 1.5 eV of the Fermi level it is lowest (0.12) at +0.15 eV."]}, "run_times": {"this_property": ["Our DFT code, r²SCAN single point with density of states (12 atoms, 405 k-points, 2,048-point k-mesh for the density of states): 57 s on 16 vCPUs (AMD EPYC)."]}}